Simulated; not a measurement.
{"formula": "CoSn(PO4)2", "space_group": "P2_1/m", "property": "magnetic ground state among collinear orders", "method": {"name": "r²SCAN+U (U = 2.3 eV on Co)", "program": "dft", "known_error": "On oxides and halides with a U in our tests, it told rightly whether a magnet has a net moment or is an antiferromagnet in 158 of 184, missed measured ordered moments by 0.3 μB on average, and gave an order to 10 of 11 that really have none. Its competing phases and elements may have used one too. Put on one zero, their energies agreed within 0.13 meV per atom in nine of ten, but about one magnetic run in fifty ended in another state."}, "notes": ["The moments are spins alone, and a site's is that within a sphere whose radius is about 0.4 of its atom's shortest bond.", "The values with spin–orbit coupling rest on a further run, with no atom moved and the spins started along c. All the others leave it out.", "In our tests on oxides, the gap in r²SCAN with a U missed measured ones by 0.5 eV on average, and was about as often too wide as too narrow."], "caution": "Some of these results are doubtful; see the notes after them.", "structure": {"cell": {"a": 4.89, "b": 5.892, "c": 9.903, "beta": 90.52}, "sites": [["Co", "2e", 0.0776, 0.25, 0.2202], ["Sn", "2e", 0.4354, 0.25, 0.7217], ["P", "2e", 0.6127, 0.25, 0.4095], ["P", "2e", 0.872, 0.25, 0.9094], ["O", "2e", 0.1776, 0.25, 0.8771], ["O", "2e", 0.3097, 0.25, 0.3879], ["O", "2e", 0.6851, 0.25, 0.561], ["O", "2e", 0.8334, 0.25, 0.0587], ["O", "4f", 0.28, 0.5494, 0.1655], ["O", "4f", 0.241, 0.5436, 0.6595]], "relaxed_in": "r²SCAN+U (U = 2.3 eV on Co)", "starting_structure": "a calculated one from the Materials Project"}, "values": {"magnetic_order": "antiferromagnetic", "kind_of_order_is_decided_in_this_method": true, "net_moment_μB_per_formula_unit": 0.0, "site_moments_μB": {"Co": [2.6, -2.6]}, "with_spin_orbit": {"sizes_of_spin_moments_μB": {"Co": 2.59}}, "without_it_on_the_same_k_points": {"sizes_of_spin_moments_μB": {"Co": 2.6}}, "list_of_orders": [{"order": "the ground state's order (spins opposed in none of the Co–Co pairs at 4.89 Å, half at 5.31 Å and half at 6.33 Å)", "energy_meV_per_magnetic_atom": -3.4}, {"order": "spins opposed in all of the Co–Co pairs at 4.89 Å, half at 5.31 Å and half at 6.33 Å", "energy_meV_per_magnetic_atom": -3.3}, {"order": "spins opposed in none of the Co–Co pairs at 4.89 Å, all at 5.31 Å and none at 6.33 Å", "energy_meV_per_magnetic_atom": -1.7}, {"order": "spins opposed in none of the Co–Co pairs at 4.89 Å, all at 5.31 Å and all at 6.33 Å", "energy_meV_per_magnetic_atom": -1.7}, {"order": "parallel spins", "energy_meV_per_magnetic_atom": 0}]}, "ground_state": {"method": "r²SCAN+U", "program": "dft", "energy_above_hull_meV_per_atom": 34}, "notes_on_the_results": {"notes": ["By their coarse meshes of k-points, the list's energies can be several meV off.", "Spins are parallel out to 4.89 Å, and opposed in half of the Co–Co pairs at 5.31 Å and in all at 5.89 Å. The spins form (010) layers 2.9 Å apart, two up and two down.", "This is the lowest state found from 11 collinear starts. The list's distances and energies, per Co, are from rougher runs with fewer k-points, on the structure relaxed from parallel spins. With the full k-points, and relaxed only where that promised a gain, this state lies 3.4 meV per Co below parallel spins. Relaxing this order promised next to no gain, so its structure is the one to which the parallel start relaxed. The list leaves out further states, from −1.5 up.", "The electrons with a U may settle in several states, and this is the lowest that a search found in this cell."]}}